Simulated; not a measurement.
{"formula": "Rh2S3", "space_group": "R-3c", "property": "large polarons", "method": {"name": "r²SCAN, by Fröhlich's model and Feynman's solution of it, from the band masses, the Born charges and the vibrations at Γ", "program": "dft", "known_error": "In our tests on six simple semiconductors and halides, the electrons' coupling lay within 20% of the value that follows from measurements in five (listed by Devreese, arXiv:cond-mat/0004497) and was half of it in CuCl (whose measured phonon we took from memory), and holes, edges of d or f bands and compounds of Pb, Bi or Po weren't tested."}, "notes": ["Masses are in electron masses, at the polar phonons' energy from each band edge, and α is the Fröhlich coupling. The model leaves out short-range forces, which can trap a carrier whatever its α.", "Here k is in the reciprocal vectors of the cell that is given."], "caution": "Some of these results are doubtful; see the notes after them.", "structure": {"cell": {"a": 5.98, "c": 15.823}, "sites": [["Rh", "12c", 0, 0, 0.1502], ["S", "18e", 0.3003, 0, 0.25]], "relaxed_in": "r²SCAN", "starting_structure": "a calculated one from the Materials Project"}, "values": {"electron_frohlich_coupling": 0.049, "electron_polaron_binding_meV": 2.0, "electron_polaron_mass_m_e": 1.3, "hole_frohlich_coupling": 0.032, "hole_polaron_binding_meV": 1.3, "hole_polaron_mass_m_e": 0.8, "mean_longitudinal_polar_phonon_meV": 40}, "ground_state": {"method": "r²SCAN", "program": "dft", "energy_above_hull_meV_per_atom": 0, "magnetic_order": "none"}, "notes_on_the_results": {"notes": ["ε∞ is 20.15 and ε₀ is 21.1, and 1/ε∞ − 1/ε₀, as a mean over directions, is 0.00215. The longitudinal polar modes that screen most lie between 37 and 49 meV.", "Electrons, at the zone-boundary point k = (0, 0.5, 1): the conductivity mass is 1.3, and α uses ⟨√m⟩² = 1.5. Summed over the polar modes, α is 0.05, and with a mean phonon of 40 meV the length √(ħ/2mω) is 7.8 Å. The polaron is bound by 2.0 meV, and its mass is 1.3. With the band's anisotropy, the coupling adds to the polaron's mass, to first order, as α = 0.06 would in a round band. By direction and band, the masses run from about 0.66 to 4.2 or more, so one mass stands for them only roughly.", "Holes, at Γ: the conductivity mass is 0.80, and α uses ⟨√m⟩² = 0.65. Summed over the polar modes, α is 0.03, and with a mean phonon of 40 meV the length √(ħ/2mω) is 12.1 Å. The polaron is bound by 1.3 meV, and its mass is 0.80. Another valley at a point near k = (0.01, 0.19, 0.57), 0.08 eV further from the gap, is left out.", "Each band within 0.12 eV of an edge is calculated out to 0.4 Å⁻¹ from it, and interpolated smoothly between the calculated directions. The conductivity mass is from the carriers' mean squared speed in those bands, by Boltzmann's weights. Their kT is set to two fifths of the phonons' energy, so that a parabolic band's current would be carried at that energy.", "For the coupling and the range of masses, a band is taken as a parabola in each direction, which understates α and the polaron's mass where it flattens further out. Where it doesn't reach the phonons' energy, the parabola is fitted where it comes nearest to that, and is rough. In the coupling, a split-off band counts by its Boltzmann factor at 300 K, or is left out if it's over 0.04 eV away and flat in some direction. A polaron's mass is the conductivity mass times the factor that Feynman's whole solution gives for the ellipsoid that best fits its band.", "With so narrow a calculated gap, ε∞ and a light band's mass can be far off, and the polarons' values with them.", "The remaining notes are on the crystal's structure and ground state.", "At its size, the gap in r²SCAN is typically 20 to 40% too narrow, by our tests, and can be under half the real one."]}, "run_times": {"this_property": ["r²SCAN DFPT Γ-point phonons, permittivity and Born charges with their ground state (10 atoms, 162 k-points, further k-points of its own for the field's response): 61 s on 16 vCPUs (Intel Xeon).", "r²SCAN single point with band energies, 5 runs (10 atoms, 162 k-points): from 9 s (bands at 15 k-points) to 21 s (bands at 98 k-points) on 4 vCPUs (Intel Xeon), summing to 66 s.", "Together these used 21 vCPU-minutes."]}}